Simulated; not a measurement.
{"formula": "IrBrCl3", "space_group": "Cc", "property": "plasma frequency and Fermi velocity", "method": {"name": "r²SCAN+rVV10", "program": "The DFT code and BoltzTraP2 26.3.1", "known_error": "In our tests on 28 metals, its plasma frequencies missed the measured ones by 13% in the median and were mostly too high, most of all in the magnets Fe and FeSn, at 1.7 and 2.6 times the measured."}, "notes": ["BoltzTraP2 interpolated the bands from 617 irreducible k-points. The sums over the Fermi surface are at 300 K, without spin–orbit coupling, averaged over magnetic domains. The plasma frequency is Drude's, unscreened. All electrons are taken to have one mean free path λ, which isn't calculated. Correlations that make electrons heavier are left out.", "These are the figures of the magnetic order that is given, and can change much with that order.", "The remaining notes are on the crystal's structure and ground state.", "Without a U, r²SCAN+rVV10 can turn an insulating oxide or halide with moments into a metal.", "The magnetic orders were compared without spin–orbit coupling, which is strong on Ir, and can change which is lowest.", "r²SCAN+rVV10 can give a metal moments that are too large, or that the real one lacks, and can choose the wrong order."], "structure": {"cell": {"a": 6.915, "b": 13.905, "c": 6.028, "beta": 124.92}, "sites": [["Ir", "4a", 0, 0.0655, 0], ["Br", "4a", 0.2545, 0.1839, 0.0082], ["Cl", "4a", 0.2228, 0.06, 0.475], ["Cl", "4a", 0.2559, 0.3227, 0.4877], ["Cl", "4a", 0.2733, 0.4411, 0.0242]], "relaxed_in": "r²SCAN+rVV10", "starting_structure": "a calculated one from the Alexandria database"}, "values": {"plasma_frequency_eV": 0.36, "rms_fermi_velocity_1e5_m_per_s": 0.71, "resistivity_times_mean_free_path_1e-16_ohm_m2": 337, "lowest_plasma_frequency_eV": 0.29, "highest_plasma_frequency_eV": 0.43, "resistivity_times_mean_free_path_along_best_axis_1e-16_ohm_m2": 273, "resistivity_times_mean_free_path_along_worst_axis_1e-16_ohm_m2": 411}, "ground_state": {"method": "r²SCAN+rVV10", "program": "dft", "energy_above_hull_meV_per_atom": 57, "magnetic_order": "antiferromagnetic"}, "notes_on_the_results": {"notes": ["The plasma frequency is 0.43 eV at 12° from c, 0.33 along b and 0.29 at 12° from the normal to the bc plane, with a root mean square of 0.36. On their own k-mesh, these sums have 0.23 states per eV and atom at the Fermi level.", "The resistivity times λ is 273 × 10⁻¹⁶ Ω m² at 3° from c, 355 along b and 411 at 3° from the normal to the bc plane, with a harmonic mean of 337.", "The remaining notes are on the crystal's structure and ground state.", "Spin–orbit coupling takes the ground state's density of states at the Fermi level from 0.31 to 0.46 per eV per atom."]}, "run_times": {"this_property": ["r²SCAN+rVV10 single point with band energies, 6 runs (20 atoms, 192 k-points, spin-polarised): from 2.1 min (bands at 86 k-points) to 4.7 min (bands at 308 k-points) on 16 vCPUs (Intel Xeon), summing to 21 min.", "BoltzTraP2, band interpolation and Boltzmann transport, 3 runs (20 atoms, 14 bands): from 4 s (86 irreducible k-points) to 6 s (617 irreducible k-points) on 4 vCPUs (AMD EPYC), summing to 15 s.", "Together these used 5.6 vCPU-hours."]}}